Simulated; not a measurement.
{"formula": "Gd2Ru3Ge5", "space_group": "Ibam", "property": "altermagnetism and spin splitting", "method": {"name": "r²SCAN", "program": "dft", "known_error": "Its classing of a given order agreed with a second analysis for all 137 antiferromagnets in our tests, so it is as sure as the calculated order and structure."}, "notes": ["These values belong to the calculated collinear order, which may well not be the real one, and another order would have others.", "In the calculated order, spins are opposed in all of the Gd–Gd pairs at 4.03 Å and in none at 4.49 Å. The real crystal's pattern can be another.", "The remaining notes are on the crystal's structure and ground state.", "r²SCAN can choose the wrong magnetic order in a metal."], "caution": "Some of these results are doubtful; see the notes after them.", "structure": {"cell": {"a": 9.851, "b": 12.428, "c": 5.782}, "sites": [["Gd", "8j", 0.2311, 0.3619, 0], ["Ru", "4a", 0, 0, 0.25], ["Ru", "8j", 0.0925, 0.6466, 0], ["Ge", "4b", 0.5, 0, 0.25], ["Ge", "8g", 0, 0.2085, 0.25], ["Ge", "8j", 0.1731, 0.0895, 0]], "relaxed_in": "r²SCAN", "starting_structure": "a calculated one from the Open Quantum Materials Database"}, "values": {"is_altermagnet": false, "largest_spin_moment_within_a_sphere_μB": 7.06, "best_other_order_less_best_altermagnet_meV_per_magnetic_atom": -1.6}, "ground_state": {"method": "r²SCAN", "program": "dft", "energy_above_hull_meV_per_atom": 0, "magnetic_order": "antiferromagnetic", "kind_of_order_is_decided_in_this_method": false}, "notes_on_the_results": {"notes": ["It isn't an altermagnet, since an inversion takes one spin's atoms to the other's, which makes the two spins' bands the same at every k-point. Of the orders that were searched, the best altermagnet lies within 4 meV per Gd of it, which is too close to rank. That compares the best order of each sort on the structure and k-points of the search's rougher runs, and so leaves out what each gains by relaxing.", "The remaining notes are on the crystal's structure and ground state.", "The magnetic order is undecided, since the lowest states are too close to rank with confidence."]}}